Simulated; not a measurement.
{"formula": "CaNbVO6", "space_group": "P-31c", "property": "Seebeck coefficient against doping and temperature", "of": {"carriers": "holes"}, "method": {"name": "Boltzmann equation at a constant relaxation time, on HSE06's bands with spin–orbit coupling, as our own script fitted them to its levels and r²SCAN's", "program": "The DFT code and BoltzTraP2 26.3.1", "known_error": "In our only tests with gaps over 1 eV in r²SCAN, on three oxides and TiCoSb, whose gaps reach 2.2 eV, it fell short of all 14 measured coefficients, typically by a third. Our checks add no k-points between the lines that a note describes, so a value can occasionally be off by several times what they show, above all where many bands cross near an edge, as in a supercell."}, "notes": ["Each mass is that of one parabolic band with as many holes and the same conductivity or Seebeck coefficient.", "The values without an axis are for grains of all orientations side by side.", "While one sign of carrier conducts, the coefficient depends on how the relaxation time changes with energy, and not on its length. The second set of values has scattering in proportion to the density of states, which in doped crystals missed measurements by more, nearly always falling short, and sometimes had the wrong sign.", "Doping only moves the Fermi level in the static crystal's bands, which is crude at 10²¹ per cm³. Phonon drag and polarons are left out, and whether the crystal can be so doped or so heated isn't calculated.", "The remaining notes are on the crystal's structure and ground state.", "In our tests on thirteen oxides of pentavalent V, the gap in r²SCAN was from 13% narrower than the measured one to 30% wider, and more often wider."], "caution": "Some of these results are doubtful; see the notes after them.", "values": {"net_doping_per_cm3": [1e+18, 1e+19, 1e+20, 1e+21], "seebeck_coefficient_microvolt_per_K": {"300 K": [735, 537, 340, 155], "600 K": [814, 615, 417, 222], "900 K": [860, 662, 464, 268]}, "seebeck_coefficient_with_scattering_by_density_of_states_microvolt_per_K": {"300 K": [672, 474, 280, 108], "600 K": [765, 566, 369, 177], "900 K": [817, 619, 420, 226]}, "seebeck_coefficient_by_axis_microvolt_per_K": {"a": {"300 K": [728, 530, 333, 149], "600 K": [815, 617, 419, 226], "900 K": [872, 674, 476, 281]}, "c": {"300 K": [746, 548, 352, 164], "600 K": [812, 613, 415, 218], "900 K": [842, 644, 446, 247]}}, "conductivity_over_relaxation_time_1e18_per_ohm_m_s": {"300 K": [0.01, 0.1, 1.0, 9.1], "600 K": [0.007, 0.07, 0.7, 6.5], "900 K": [0.0052, 0.052, 0.52, 4.9]}, "conductivity_over_relaxation_time_by_axis_1e18_per_ohm_m_s": {"a": {"300 K": [0.0094, 0.094, 0.92, 7.9], "600 K": [0.0061, 0.061, 0.61, 5.6], "900 K": [0.0047, 0.047, 0.47, 4.4]}, "c": {"300 K": [0.012, 0.12, 1.2, 12], "600 K": [0.0088, 0.088, 0.88, 8.2], "900 K": [0.0063, 0.063, 0.62, 5.9]}}, "fermi_level_below_the_valence_band_top_eV": {"300 K": [-0.16, -0.1, -0.04, 0.03], "600 K": [-0.38, -0.26, -0.14, -0.02], "900 K": [-0.63, -0.45, -0.27, -0.08]}, "conductivity_mass_in_electron_masses": {"300 K": [2.7, 2.7, 2.8, 3.1], "600 K": [4.0, 4.0, 4.1, 4.4], "900 K": [5.4, 5.4, 5.4, 5.7]}, "seebeck_mass_in_electron_masses": {"300 K": [6.5, 6.5, 6.5, 6.4], "600 K": [6.0, 6.0, 6.0, 5.8], "900 K": [5.7, 5.7, 5.7, 5.6]}, "highest_power_factor_over_relaxation_time_1e10_W_per_m_K2_s": {"300 K": 22, "600 K": 32, "900 K": 35}, "doping_at_that_power_factor_per_cm3": {"300 K": 8e+20, "600 K": 1e+21, "900 K": 1e+21}, "seebeck_coefficient_at_that_power_factor_microvolt_per_K": {"300 K": 170, "600 K": 222, "900 K": 268}, "gap_of_these_bands_eV": 3.57}, "structure": {"cell": {"a": 5.1, "c": 9.973}, "sites": [["Ca", "2b", 0, 0, 0], ["Nb", "2c", "1/3", "2/3", 0.25], ["V", "2d", "2/3", "1/3", 0.25], ["O", "12i", 0.0154, 0.3804, 0.644]], "relaxed_in": "r²SCAN", "starting_structure": "a calculated one from the Alexandria database"}, "ground_state": {"method": "r²SCAN", "program": "dft", "energy_above_hull_meV_per_atom": 85, "magnetic_order": "none"}, "notes_on_the_results": {"notes": ["The bands are r²SCAN's, corrected by a fit to HSE06's own levels at 38 k-points. Near the edges the fit misses a point that is left out of it by about 3 meV, on average.", "The bands have a gap of 3.57 eV.", "Within 0.3 eV of their top, the valence bands have maxima at a point near k = (0.35, 0, 0) (6 valleys), at Γ (one valley, 0.05 eV lower), at Γ (one valley, 0.09 eV lower), at L (3 valleys, 0.12 eV lower) and further off at other points. Here k is in the reciprocal axes of the conventional cell. Valleys with a barrier of under 15 meV between them count as one. Where two bands cross, the interpolation can make the crossing look like a valley.", "The sums count the calculated bands' states within 1.2 eV of the band edges, with BoltzTraP2's limit on the Fermi function's argument (fd._FD_XMAX) set to 60. For the second set, our script finds the mean squared velocity at each energy in bins of 0.005 meV, on up to eight randomly shifted k-meshes.", "BoltzTraP2 interpolated the bands from 257 k-points that symmetry leaves distinct, and misses further points near the edges by about 3 meV. The crystal's lattice planes lie up to 10.0 Å apart, so each k-point near a band edge was put on a line of 16 across the zone, at right angles to those planes. As a check, the sums were repeated with lines of half as many, and with a Fourier series that is smoother from one line to the next, each time with other random shifts. That changes the given tables of Seebeck coefficients and conductivities by 3% or less, with a coefficient's size taken as at least 86 μV/K and at most 500.", "The highest power factor is sought among the dopings of 10¹⁷ to 10²¹ per cm³ that give the coefficient the carriers' own sign, and leave the Fermi level within 0.5 eV of the gap. At 600 and 900 K it is still rising at one of those limits."]}, "run_times": {"this_property": ["r²SCAN+SOC single point with band energies, 4 runs (18 atoms, 48 k-points): from 11 s (bands at 8 k-points) to 36 s (bands at 64 k-points) on 16 vCPUs (Intel Xeon), summing to 86 s.", "Gaussian-process model of a hybrid's correction to the bands, 3 runs: 1 to 2 s each on 4 vCPUs (AMD EPYC), summing to 4 s.", "HSE06+SOC single point with band energies, 3 runs (18 atoms, 32 k-points, light settings): from 2.2 min to 2.8 min (both of those: bands at 9 k-points) on 32 vCPUs (Intel Xeon), summing to 7.2 min.", "r²SCAN+SOC single point with band energies, 2 runs (18 atoms, 48 k-points): 1.7 min (bands at 97 k-points) and 1.8 min (bands at 98 k-points) on 16 vCPUs (Intel Xeon).", "BoltzTraP2, band interpolation and Boltzmann transport, 3 runs (18 atoms, 19 bands): from 35 s (133 irreducible k-points) to 42 s (257 irreducible k-points) on 4 vCPUs (Intel Xeon), summing to 2.0 min.", "BoltzTraP2, band interpolation and search for valleys (18 atoms, 19 bands, 68 irreducible k-points): 4 s on 4 vCPUs (Intel Xeon).", "Together these used 5.3 vCPU-hours."]}}